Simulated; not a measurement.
{"formula": "SiC", "space_group": "P3m1", "property": "effective masses", "method": {"name": "r²SCAN without spin–orbit coupling or phonons, as the bare bands' conductivity masses, averaged over each edge's carriers at 300 K", "program": "Our DFT code and BoltzTraP2 26.3.1", "known_error": "In our tests against HSE06 with spin–orbit coupling, r²SCAN's mean masses were 8% off for the electrons of 12 semiconductors and 13% off for the holes of nine, which were mostly too light."}, "notes": ["A carrier's mass is the harmonic mean over directions.", "The distance to the next band is the least at one k-point, among the states within 0.1 eV of the edge.", "The remaining notes are on the crystal's structure and ground state.", "The gap in r²SCAN is typically 20 to 30% too narrow, by our tests."], "caution": "The crystal's structure or ground state is in some doubt; see the notes after the results.", "structure": {"cell": {"a": 3.078, "c": 47.85}, "sites": [["Si", "1a", 0, 0, 0], ["Si", "1a", 0, 0, 0.1053], ["Si", "1a", 0, 0, 0.2106], ["Si", "1a", 0, 0, 0.3159], ["Si", "1a", 0, 0, 0.5264], ["Si", "1a", 0, 0, 0.6842], ["Si", "1a", 0, 0, 0.8947], ["Si", "1b", "1/3", "2/3", 0.0527], ["Si", "1b", "1/3", "2/3", 0.2632], ["Si", "1b", "1/3", "2/3", 0.4211], ["Si", "1b", "1/3", "2/3", 0.6316], ["Si", "1b", "1/3", "2/3", 0.7368], ["Si", "1b", "1/3", "2/3", 0.8421], ["Si", "1c", "2/3", "1/3", 0.1579], ["Si", "1c", "2/3", "1/3", 0.3684], ["Si", "1c", "2/3", "1/3", 0.4737], ["Si", "1c", "2/3", "1/3", 0.579], ["Si", "1c", "2/3", "1/3", 0.7895], ["Si", "1c", "2/3", "1/3", 0.9474], ["C", "1a", 0, 0, 0.0395], ["C", "1a", 0, 0, 0.1447], ["C", "1a", 0, 0, 0.25], ["C", "1a", 0, 0, 0.3553], ["C", "1a", 0, 0, 0.5659], ["C", "1a", 0, 0, 0.7238], ["C", "1a", 0, 0, 0.9342], ["C", "1b", "1/3", "2/3", 0.0922], ["C", "1b", "1/3", "2/3", 0.3028], ["C", "1b", "1/3", "2/3", 0.4607], ["C", "1b", "1/3", "2/3", 0.671], ["C", "1b", "1/3", "2/3", 0.7763], ["C", "1b", "1/3", "2/3", 0.8816], ["C", "1c", "2/3", "1/3", 0.1975], ["C", "1c", "2/3", "1/3", 0.4079], ["C", "1c", "2/3", "1/3", 0.5132], ["C", "1c", "2/3", "1/3", 0.6185], ["C", "1c", "2/3", "1/3", 0.8291], ["C", "1c", "2/3", "1/3", 0.987]], "relaxed_in": "r²SCAN", "starting_structure": "a measured one from the Crystallography Open Database"}, "values": {"electron_mass_mₑ": 0.48, "electron_masses_by_direction_mₑ": {"in the ab plane": 0.34, "along c": 3.6}, "electron_density_of_states_mass_mₑ": 0.9, "effective_density_of_conduction_states_at_300_K_per_cm3": 2.1e+19, "conduction_bottom_at": "M", "distance_to_the_next_conduction_band_eV": 0.06, "hole_mass_mₑ": 1.6, "hole_masses_by_direction_mₑ": {"in the ab plane": 1.2, "along c": 3.4}, "hole_density_of_states_mass_mₑ": 2.2, "effective_density_of_valence_states_at_300_K_per_cm3": 8.4e+19, "valence_top_at": "Γ", "distance_to_the_next_valence_band_eV": 0.0}, "measured": ["Measured on SiC (phase not stated): electron mass 0.6 m_e (mean value).", "Measured on SiC (4H, P63mc): electron mass 0.42 m_e (in the basal plane, axially averaged analysis, ODCR).", "Measured on SiC (4H, P63mc): electron mass 0.29 m_e (along c, axially averaged analysis, ODCR).", "Measured on SiC (phase not stated): electron mass 0.6 m_e.", "Measured on SiC (4H, P63mc): electron mass 0.42 m_e (in the basal plane, 298 K).", "Measured on SiC (4H, P63mc): electron mass 0.32 m_e (along c).", "Measured on SiC (6H, P63mc): hole mass 1 m_e (single overall value).", "Measured on SiC (4H, P63mc): hole mass 0.66 m_e (in the basal plane, uppermost valence band, optically detected cyclotron resonance).", "Measured on SiC (6H, P63mc): hole mass 1.85 m_e (along c).", "Measured on SiC (4H, P63mc): hole mass 1.75 m_e (along c, 298 K).", "Measured on SiC (6H, P63mc): hole mass 1 m_e (p-type, Hall measurements).", "Measured on SiC (4H, P63mc): hole mass 1.75 m_e (along c)."], "ground_state": {"method": "r²SCAN", "program": "our DFT code", "energy_above_hull_meV_per_atom": 0, "magnetic_order": "none"}, "notes_on_the_results": {"notes": ["Two bands meet at the valence top.", "The remaining notes are on the crystal's structure and ground state.", "Another structure of this formula is level with the crystal within the error of its estimate. The estimate rests on a stored DFT result in VASP's r²SCAN, shifted by a fit to the scale of our DFT code's r²SCAN. Only the shift depends on a structure that a learned potential relaxed."]}, "run_times": {"this_property": ["Our DFT code, r²SCAN single point with band energies, 6 runs (38 atoms, 64 k-points): from 12 s (bands at 21 k-points) to 74 s (bands at 320 k-points) on 16 vCPUs, summing to 3.7 min.", "BoltzTraP2, band interpolation and Boltzmann transport (38 atoms, 23 bands, 217 irreducible k-points): 29 s on 4 vCPUs (AMD EPYC).", "Together these used 61 vCPU-minutes."]}}